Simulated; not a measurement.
{"formula": "C2H6Ag2N12", "space_group": "C2/c", "property": "band gap", "method": {"name": "HSE06, without phonons or spin–orbit coupling, but for the values that name the coupling", "program": "dft", "known_error": "In our tests on 80 compounds of Cu or Ag, HSE06 missed the measured gap by 0.35 eV on average, and was usually too narrow."}, "notes": ["Coordinates of k are in the reciprocal axes of the conventional cell."], "structure": {"cell": {"a": 18.107, "b": 3.418, "c": 14.338, "beta": 91.15}, "sites": [["Ag", "8f", 0.1671, 0.0783, 0.3429], ["C", "8f", 0.1783, 0.4224, 0.5662], ["N", "8f", 0.0555, 0.1443, 0.8781], ["N", "8f", 0.0904, 0.4069, 0.1516], ["N", "8f", 0.1047, 0.4598, 0.567], ["N", "8f", 0.1534, 0.3577, 0.1991], ["N", "8f", 0.2097, 0.4609, 0.1471], ["N", "8f", 0.2166, 0.3003, 0.4899], ["H", "8f", 0.0139, 0.0561, 0.3804], ["H", "8f", 0.0376, 0.3469, 0.831], ["H", "8f", 0.0581, 0.28, 0.9414]], "relaxed_in": "r²SCAN+rVV10", "starting_structure": "a measured one from the Crystallography Open Database"}, "values": {"band_gap_eV": 1.71, "gap_type": "indirect", "valence_top_at": "zone-boundary point k = (1, 0, 0)", "conduction_bottom_at": "zone-boundary point k = (0.5, 0.5, 0)", "least_direct_gap_eV": 1.95, "least_direct_gap_at": "zone-boundary point k = (1, 0, 0)", "band_gap_with_spin_orbit_eV": 1.71}, "ground_state": {"method": "r²SCAN+rVV10", "program": "dft", "energy_above_hull_meV_per_atom": 296, "band_gap_eV": 0.79, "magnetic_order": "none"}, "notes_on_the_results": {"notes": ["Spin–orbit coupling doesn't change the gap in r²SCAN on this structure, and so is taken not to change HSE06's.", "The remaining notes are on the crystal's structure and ground state.", "Its volume ends 8% smaller than in the measured structure from which it began. The calculation leaves out thermal and zero-point expansion."]}, "run_times": {"this_property": ["HSE06 single point with band energies (44 atoms, 40 k-points, bands at 4 k-points): 59 s on 32 vCPUs (AMD EPYC).", "r²SCAN single point (44 atoms, 20 k-points): 24 s on 4 vCPUs (AMD EPYC).", "r²SCAN single point (44 atoms, 135 k-points): 16 s on 16 vCPUs (AMD EPYC).", "r²SCAN single point with band energies, 2 runs (44 atoms, 81 k-points): 12 s (bands at 13 k-points) and 25 s (bands at 113 k-points) on 16 vCPUs (AMD EPYC).", "r²SCAN+SOC single point with band energies (44 atoms, 40 k-points, with a search for the band edges over many further k-points): 51 s on 16 vCPUs (AMD EPYC).", "Together these used 61 vCPU-minutes.", "Of these, the runs added for a study of the band edges with spin–orbit coupling (methods run: r²SCAN, r²SCAN+SOC) used 29 vCPU-minutes.", "A calculation may also rest on runs that weren't added for it."]}}